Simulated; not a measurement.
{"formula": "BaNiF4", "space_group": "Cmc2_1", "property": "vacancy", "of": {"defect": "Ba vacancy", "charge": 0}, "method": {"name": "r²SCAN+U (U = 2.4 eV on Ni) supercell, relaxed in a fixed cell", "program": "dft", "known_error": ""}, "notes": ["It is in an antiferromagnetic supercell of 96 atoms that repeats every 11.2 Å.", "In the compound the chemical potential of Ba is at most its element's, and wherever it is lower, the vacancy costs less by as much.", "Only the neutral defect was calculated, though in a crystal with a gap a charged one may cost less.", "The remaining notes are on the crystal's structure and ground state.", "In our tests on five chlorides and bromides, the gap in r²SCAN with a U was up to 1.5 eV too narrow. We have tested no fluoride, whose gap may be several eV too narrow.", "r²SCAN+U can choose the wrong magnetic order, or give one to a crystal that really has none."], "values": {"formation_energy_with_its_atom_put_in_its_element_eV": 12.39, "element_as": "bcc Ba (space group Im-3m)", "change_of_net_moment_muB": 0.0}, "structure": {"cell": {"a": 4.171, "b": 14.468, "c": 5.801}, "sites": [["Ba", "4a", 0, 0.1453, 0], ["Ni", "4a", 0, 0.4117, 0.0376], ["F", "4a", 0, 0.0803, 0.542], ["F", "4a", 0, 0.3014, 0.2375], ["F", "4a", 0, 0.3318, 0.7663], ["F", "4a", 0, 0.4739, 0.3517]], "relaxed_in": "r²SCAN+U (U = 2.4 eV on Ni)", "starting_structure": "a measured one from the Crystallography Open Database"}, "ground_state": {"method": "r²SCAN+U", "program": "dft", "energy_above_hull_meV_per_atom": 2, "magnetic_order": "antiferromagnetic"}, "notes_on_the_results": {"notes": ["Relaxing moves the nearest atoms: 9 F by 0.05 to 0.30 Å outwards.", "The crystal's gap in r²SCAN+U is 5.00 eV, and the vacancy leaves 2.0 empty states in it, about 0.8 eV above the valence band, and 2.0 empty states in it, about 2.3 eV above the valence band, and 2.0 empty states in it, about 2.9 eV above the valence band. Further empty levels lie down to about 0.1 eV under the conduction band, and its filled levels lie up to about 0.1 eV above the valence band.", "If Ba's charge in the crystal is +2, as was assumed, its vacancy leaves two holes. A U can hold them on single atoms, so relaxations were started with them on chosen atoms, and with none chosen. In the lowest, they go mainly to 1 Ni at 3.5 Å and 1 Ni at 3.9 Å from the empty site. The moment within those atoms' spheres is 0.9 μB, against 1.7 in the crystal. Of the four starts, two ended in that state. The start on 2 Ni at 3.5 Å ended with them partly on 2 Ni at 3.5 Å, 0.17 eV higher. The start with none chosen ended with them partly on 1 Ni at 3.9 Å, 0.34 eV higher, and with a net moment of 1.1 μB in the cell against the lowest's 0.0. No start put a lone hole on a single anion. Other placements may be lower.", "One Ba lies 8.3 Å away, about as far as the supercell reaches, yet its bond to one F, which is 6.7 Å from the defect, goes from 3.02 to 2.91 Å. So the distortion may be that of the defect and its copies together, and a lone one's may differ. A learned potential (PET-OMat) gave DFT its first guess, and found no other low minimum by pushing the atoms around this vacancy. Two further starting structures for DFT had a new bond between two of the vacancy's anions. Those gave no clearly lower form. Also relaxed: the same site from a starting structure with bonded anions, 0.02 eV higher (its largest move is F's 0.37 Å and its shortest new contact is Ba–F at 3.38 Å)."]}, "run_times": {"this_property": ["The learned potential PET-OMat, relaxations of a supercell with a vacancy (95 atoms, 1 defect position): 63 s on 16 vCPUs (Intel Xeon).", "r²SCAN+U relaxation in a fixed cell, 11 runs (4 k-points, spin-polarised): from 1.8 min (96 atoms, 6 steps) to 5.9 min (95 atoms, 20 steps) on 16 vCPUs (AMD EPYC), summing to 44 min.", "r²SCAN+U single point (24 atoms, 16 k-points, spin-polarised): 18 s on 4 vCPUs (AMD EPYC).", "r²SCAN+U single point, 4 runs (spin-polarised): from 23 s (24 atoms, 64 k-points) to 3.6 min (95 atoms, 16 k-points) on 16 vCPUs (AMD EPYC), summing to 9.8 min.", "Together these used 15 vCPU-hours.", "Its runs, timed or not, include those on the perfect crystal, but not any shared ones behind its element's energy."]}}